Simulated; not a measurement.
{"formula": "CeSi3N5", "space_group": "P2_12_12_1", "property": "electronic permittivity and Born charges", "method": {"name": "HSE06 perturbation theory, with the ions held, on the structure from r²SCAN, in its magnetic order", "program": "dft", "known_error": "In our tests of HSE06 on 15 magnetic insulators, beside four in which it gave no value or didn't finish, the electronic permittivity was typically 6% from the measured one, and no crystal's mean error was much over 10%, except in two compounds of Eu, whose values were 20 and 51% too high."}, "notes": ["The indices and the reflectance, at normal incidence, hold well below the gap and above the vibrations, and the polarisability is by Clausius and Mossotti's relation. A single permittivity is a mean over directions, and the single index and the reflectance follow from the mean electronic permittivity. The principal indices are listed lowest first, and the birefringence is their spread.", "Tensors have x along a and y in the plane of a and b, and a Born tensor is that of the atom at its site's listed position, with a row for each direction of the field. An element's sites are numbered in the structure's order.", "The structure's stability wasn't tested in HSE06.", "The remaining notes are on the crystal's structure and ground state.", "r²SCAN leaves the 4f electron of trivalent Ce at the Fermi level, which can make an insulator a metal. A partly filled 4f shell has several states in r²SCAN, and a calculation can end in one that is up to 0.1 eV per atom above the lowest.", "r²SCAN can choose the wrong magnetic order, or give one to a crystal that really has none."], "caution": "Some of these results are doubtful; see the notes after them.", "structure": {"cell": {"a": 4.794, "b": 7.836, "c": 11.252}, "sites": [["Ce", "4a", 0.0005, 0.059, 0.1698], ["Si", "4a", 0.0128, 0.1621, 0.8395], ["Si", "4a", 0.018, 0.2933, 0.5832], ["Si", "4a", 0.0213, 0.4674, 0.0412], ["N", "4a", 0.044, 0.342, 0.921], ["N", "4a", 0.1644, 0.2065, 0.7057], ["N", "4a", 0.1699, 0.3902, 0.1678], ["N", "4a", 0.1825, 0.9819, 0.9073], ["N", "4a", 0.2009, 0.6504, 0.9905]], "relaxed_in": "r²SCAN", "starting_structure": "a calculated one from the Materials Project"}, "values": {"electronic_permittivity": 4.82, "refractive_index": 2.19, "principal_refractive_indices": [2.185, 2.198, 2.201], "birefringence": 0.016, "reflectance_below_the_gap": 0.14, "electronic_polarisability_Å3_per_formula_unit": 14.1, "electronic_permittivity_tensor": [[4.84, 0, 0], [0, 4.83, 0], [0, 0, 4.78]], "born_charges_e": [{"site": "Ce", "mean": 3.99, "tensor": [[4.12, -0.15, -0.01], [-0.17, 3.98, -0.59], [-0.1, -0.54, 3.86]]}, {"site": "Si1", "mean": 3.22, "tensor": [[3.22, 0.1, -0.21], [0.19, 3.34, 0.01], [-0.15, -0.05, 3.1]]}, {"site": "Si2", "mean": 3.36, "tensor": [[3.35, 0.03, 0.27], [0.08, 3.51, -0.02], [0.29, -0.23, 3.22]]}, {"site": "Si3", "mean": 3.26, "tensor": [[3.1, -0.05, -0.2], [0, 3.03, 0.05], [-0.11, 0.11, 3.66]]}, {"site": "N1", "mean": -2.88, "tensor": [[-2.74, -0.13, 0.22], [-0.23, -2.93, -0.75], [0.18, -0.73, -2.99]]}, {"site": "N2", "mean": -2.7, "tensor": [[-2.34, 0.19, -0.03], [0.17, -2.53, 0.2], [-0.11, 0.44, -3.25]]}, {"site": "N3", "mean": -2.83, "tensor": [[-2.92, 0.4, -0.08], [0.44, -2.69, -0.19], [-0.01, -0.24, -2.89]]}, {"site": "N4", "mean": -2.76, "tensor": [[-3.05, -0.27, -0.26], [-0.27, -2.92, 0.16], [-0.32, 0.21, -2.32]]}, {"site": "N5", "mean": -2.65, "tensor": [[-2.74, 0, -0.45], [0.02, -2.81, 0.35], [-0.5, 0.13, -2.39]]}]}, "ground_state": {"method": "r²SCAN", "program": "dft", "energy_above_hull_meV_per_atom": 0, "magnetic_order": "ferromagnetic", "kind_of_order_is_decided_in_this_method": false}, "notes_on_the_results": {"notes": ["Where the gap without exact exchange is narrow or closed, as it is here, HSE06's electronic permittivity can be far off.", "The remaining notes are on the crystal's structure and ground state.", "The magnetic order is undecided, since the lowest states are too close to rank with confidence.", "Beside the open 4f shell of trivalent Ce, the gap in r²SCAN usually opens at the 4f levels, and one of this size was typically a third of HSE06's in our tests."]}, "run_times": {"this_property": ["HSE06 single point (36 atoms, 24 k-points, spin-polarised): 16 min on 16 vCPUs (AMD EPYC).", "HSE06 DFPT permittivity and Born charges with their ground state (36 atoms, 24 k-points, spin-polarised): 75 min on 32 vCPUs (Intel Xeon).", "Together these used 44 vCPU-hours."]}}